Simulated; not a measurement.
{"material": "Ruddlesden–Popper Sr₅Ti₄O₁₃ with 2 Ba for Sr in 2 formula units, in the lowest arrangement found, stress-free", "wanted": "its permittivity, soft modes and gap, as a capacitor's dielectric", "series": ["Ruddlesden–Popper Sr₅Ti₄O₁₃ with n times 1 Ba for Sr, in the lowest arrangement found, stress-free: the share changes", "Ruddlesden–Popper Sr₅Ti₄O₁₃ with 2 M for Sr in 2 formula units, in the lowest arrangement found, stress-free: M changes"], "method": "Plane-wave PAW DFT in VASP 6.6.1 (a patched build, r10), at 0 K and without spin, in a neutral periodic cell, Sr₈Ba₂Ti₈O₂₆. It has a cutoff of 600 eV, mostly the GW potentials, a correction for Pulay stress, and 16 k-points, moved a quarter of a step off Γ. The learned potential PET-MAD relaxed all 15 distinct arrangements of the added and missing atoms. It then searched for distortions from 241 shaken starts, and PBEsol relaxed its lowest 5 minima and went on from the lowest. The arrangements had two searches, of which the second and longer favoured symmetric ones, and replaced the first only if PBEsol put it 3 meV per formula unit lower. As the cell repeats, its added Ba atoms form endless sheets of sites under 4 Å apart. Each functional relaxed the atoms and the lattice itself, and went on downhill wherever a vibration at Γ was unstable, alone or with a strain, whose stiffness was taken from the learned potential. So only distortions with this cell's period were tried. Force constants are by central differences: along all 129 directions in PBEsol, and along the soft and polar ones (29 in r²SCAN+rVV10 and 32 in the LDA) in the others, with PBEsol's between the rest. Optical permittivities and Born charges are by perturbation theory, which VASP doesn't have for meta-GGAs. So each permittivity that is labelled r²SCAN+rVV10 has that functional's structure and forces, but PBEsol's optical part and Born charges on that structure. For fields of 1 MV/cm, the atoms are relaxed at fixed strain under the field's forces on their zero-field Born charges, with the symmetry that the field leaves. Gaps are on a finer mesh through Γ. A hybrid's is for the r²SCAN+rVV10 structure, as PBEsol's gap there plus the hybrid's change from it on a coarse mesh. The dielectric-dependent hybrid is PBE0 with its share of exact exchange set to 1 over PBEsol's mean optical permittivity there.", "definitions": "Permittivities are relative and at fixed strain, for one domain with classical ions at 0 K, and have no part from moving walls, hopping defects or carriers. a, b and c are the conventional axes of the ideal Ruddlesden–Popper structure, as this cell deforms them. Where it shears them, values along a, b and c are along the three perpendicular directions that lie nearest to them. A mean is a third of the trace. A numerical range is for every force constant being 0.1 eV/Å² stiffer or softer, and a permittivity is given as over a value where a direction that carries a dipole is too flat to resolve. The permittivity between two fields is the change in electric displacement over the change in field, each applied to the relaxed cell. An axis's soft mode is the lowest transverse vibration that gives at least a tenth of the ions' permittivity along it, or else the one that gives most. Where several give about a tenth, a slight change in the forces can change which that is. A negative frequency is an imaginary one. A polar distortion is one that allows a polarisation which the ions on their ideal sites wouldn't, and may be only a dopant's off-centring. Shifts are from the nearest ideal sites, less the anions' mean shift. Their polarisation has no part from the electrons, and includes that of the atoms that move around a dopant or vacancy, which isn't ferroelectricity. Space groups hold within 0.012 Å, and coordinations are Hoppe's effective ones. A cell's framework is the bonds of the cations on Ti's sites, up to 1.3 times each one's mean length. The cell counts as its phase while it keeps most of the ideal framework's bonds, gains few others, and keeps roughly its shape, so it may be tilted, distorted, or rebuilt around a dopant.", "known_errors": ["Against measurements, where the first method is judged by marks that were set beforehand. In these checks alone, a cell with any polar distortion counts as having a 1/ε of 0, since none of the measured crystals is ferroelectric.", "1/ε of titanates and KTaO₃ at room temperature, in r²SCAN+rVV10, PBEsol and the LDA: 5 values are off by a mean 46%, 61% and 32%, or with signs −43%, −61% and −12% (mark 20%). That misses. Scored again afterwards, with each polar cell's own permittivity: 5 values are off by a mean 36%, 42% and 32%, or with signs −33%, −41% and −12%.", "1/ε of rutile, titanates and BaZrO₃ under 50 K, in r²SCAN+rVV10, PBEsol and the LDA: 6 values are off by a mean 32%, 49% and 31%, or with signs −27%, −49% and −2.7% (mark 20%). That misses.", "1/ε between undoped oxides or their axes, in r²SCAN+rVV10, PBEsol and the LDA: 20 changes are off by 23%, 24% and 26% of their mean size (mark 50%); the sign is right in 20, 20 and 20 of 20 (mark 80%). That passes. Scored again afterwards, with each polar cell's own permittivity: 20 changes are off by 24%, 26% and 26% of their mean size; the sign is right in 20, 19 and 20 of 20.", "1/ε with doping or alloying, in rutile, perovskites and MgO, where Al in rutile has only a sign, in r²SCAN+rVV10, PBEsol and the LDA: 7 changes are off by 132%, 122% and 136% of their mean size (mark 50%); the sign is right in 8, 5 and 7 of 10 (mark 80%). That misses. Scored again afterwards, with each polar cell's own permittivity: 7 changes are off by 62%, 72% and 63% of their mean size; the sign is right in 8, 6 and 7 of 10.", "Whether a crystal, alloy or strained film is ferroelectric when cold, in r²SCAN+rVV10, PBEsol and the LDA: it's right in 17, 15 and 17 of 19 (mark 80%). That passes.", "SrTiO₃'s permittivity between ±1 MV/cm at room temperature, from a fit that is probably extrapolated, and which of two directions in rutile a field lowers more, in r²SCAN+rVV10, PBEsol and the LDA: 1 value is off by 39%, 54% and 17%, or with signs 39%, 54% and 17% (mark 30%); the sign is right in 1, 1 and 1 of 1 (mark 100%). That misses.", "Undoped oxides' soft modes at room temperature, in r²SCAN+rVV10, PBEsol and the LDA: 11 values are off by a mean 17%, 27% and 15%, or with signs −14%, −27% and −9% (mark 15%). That misses.", "Undoped oxides' lattice constants at room temperature, in r²SCAN+rVV10, PBEsol and the LDA: 12 values are off by a mean 0.2%, 0.3% and 1.2%, or with signs −0.2%, −0.3% and −1.2% (mark 0.5%). That passes.", "Undoped oxides' optical permittivity, which for the first method is PBEsol's on its structure, in r²SCAN+rVV10, PBEsol and the LDA: 7 values are off by a mean 15%, 16% and 15%, or with signs 15%, 16% and 15% (mark 10%). That misses.", "Undoped oxides' gaps, mostly optical ones, in HSE06, the dielectric-dependent hybrid, r²SCAN+rVV10, PBEsol and the LDA: 18 values are off by a mean 8%, 6%, 29%, 42% and 40%, or with signs −2.6%, 3.0%, −29%, −42% and −40% (mark 10%); 11 changes are off by 38%, 20%, 38%, 48% and 43% of their mean size (mark 50%); the sign is right in 10, 11, 10, 9 and 10 of 11 (mark 80%). That passes.", "A ferroelectric cell's permittivity is that of one frozen domain. So a dopant or strain that makes it more polar can lower it here, and yet raise it at room temperature, by bringing the Curie point nearer. No such permittivity has a check against measurements.", "A finer k-mesh moved a soft mode's force constant by up to 0.1 eV/Å² in rutile, anatase and SrTiO₃, which is about 3% of a permittivity of 100, and 30% of one of 1,000. Equivalent axes can differ by as much. Four cases were repeated whole on finer meshes, which moved their gaps by under 1%.", "In the first 63 repeats in Quantum ESPRESSO, with other potentials, PBEsol's 1/ε differed by a median 3%. Soft crystals differed more: KTaO₃'s permittivity was about 330 here and 2,500 there, and BaO's 109 and 75.", "A doped cell is one arrangement, and not an average over them. So the arrangement, and the cell's shape, can decide the sign of a change, and of a trend with the share.", "The learned potential slightly favours polar forms. Of the first 135 cells that were searched again from another seed, two ended lower, by 1 and 4 meV per formula unit. "], "doubts": ["Some of these results are doubtful; see the notes after them."], "static_permittivity_along_a_b_c": {"r²SCAN+rVV10": [417, 417, 53.6], "PBEsol": [294, 294, 54.8], "LDA": [880, 880, 47.9]}, "mean_static_permittivity": {"r²SCAN+rVV10": 296, "PBEsol": 214, "LDA": 600}, "principal_static_permittivities": {"r²SCAN+rVV10": [53.5, 311, 520], "PBEsol": [54.8, 227, 360], "LDA": [47.9, 730, 1030]}, "optical_permittivity_along_a_b_c": {"PBEsol on the r²SCAN+rVV10 structure": [5.91, 5.91, 5.71], "PBEsol": [5.87, 5.87, 5.7], "LDA": [5.96, 5.96, 5.74]}, "along b (the most polarisable axis in PBEsol)": {"static_permittivity's_numerical_range": {"r²SCAN+rVV10": [348, 530], "PBEsol": [257, 356], "LDA": [580, "no upper bound"]}, "permittivity_between_fields_of_±1_MV_per_cm": {"r²SCAN+rVV10": 191, "PBEsol": 210, "LDA": 168}, "polarisation_gained_in_each_field_uC_per_cm2": {"r²SCAN+rVV10": [11.67, 21.95], "PBEsol": [11.0, 25.95], "LDA": [14.81, 14.81]}, "energy_stored_in_each_field_J_per_cm3": {"r²SCAN+rVV10": [4.35, 4.37], "PBEsol": [4.35, 4.19], "LDA": [4.99, 4.99]}}, "soft_mode_along_a_b_c_per_cm": {"r²SCAN+rVV10": [52, 52, 176], "PBEsol": [79, 79, 167], "LDA": [33, 33, 176]}, "its_share_of_the_ions'_permittivity": {"r²SCAN+rVV10": [0.29, 0.29, 0.18], "PBEsol": [0.42, 0.42, 0.19], "LDA": [0.48, 0.48, 0.24]}, "the_cell's_lowest_and_highest_optical_vibration_per_cm": {"PBEsol": [43, 812]}, "gap_eV": {"r²SCAN+rVV10": 2.11, "PBEsol": 1.74, "LDA": 1.72, "HSE06": 3.23, "dielectric-dependent hybrid": 3.24}, "dielectric-dependent_hybrid's_share_of_exact_exchange": 0.171, "space_group": {"r²SCAN+rVV10": "Cm, with a polar distortion", "PBEsol": "Cc, with a polar distortion", "LDA": "Aea2, whose arrangement is itself polar"}, "a_b_c_A": {"r²SCAN+rVV10": [3.918, 3.918, 36.04], "PBEsol": [3.912, 3.912, 35.93], "LDA": [3.873, 3.873, 35.628]}, "angles_deg": {"r²SCAN+rVV10": [90.0, 90.0, 90.0], "PBEsol": [90.0, 90.0, 90.0], "LDA": [90.0, 90.0, 90.0]}, "volume_per_formula_unit_A3": {"r²SCAN+rVV10": 276.56, "PBEsol": 274.94, "LDA": 267.21}, "mean_polar_shift_of_Ti_along_a_b_c_A": {"r²SCAN+rVV10": [-0.024, 0.024, 0.005], "PBEsol": [-0.035, 0.035, 0.005], "LDA": [0.0, 0.0, 0.004]}, "polarisation_of_the_ions'_shifts_by_formal_charges_uC_per_cm2": {"r²SCAN+rVV10": 4.6, "PBEsol": 6.8, "LDA": 1.1}, "mean_angle_at_the_anions_that_join_octahedra_deg": {"r²SCAN+rVV10": 177.8, "PBEsol": 176.7, "LDA": 177.6}, "what_explains_them_in_r²SCAN+rVV10": {"by_element": {"Sr": {"mean_bond_A": 2.706, "shortest_bond_A": 2.463, "coordination": 10.3, "largest_shift_A": 0.07, "mean_PBEsol_born_charge_along_a_b_c_e": [2.46, 2.46, 2.75]}, "Ba": {"mean_bond_A": 2.81, "shortest_bond_A": 2.759, "coordination": 11.9, "largest_shift_A": 0.02, "mean_PBEsol_born_charge_along_a_b_c_e": [2.82, 2.82, 2.45]}, "Ti": {"mean_bond_A": 1.959, "shortest_bond_A": 1.92, "coordination": 5.9, "largest_shift_A": 0.13, "mean_PBEsol_born_charge_along_a_b_c_e": [7.1, 7.1, 6.36]}, "O": {"largest_shift_A": 0.11, "mean_PBEsol_born_charge_along_a_b_c_e": [-3.16, -3.16, -2.99]}}, "framework's_bonds": {"ideal": 48, "lost": 0, "new": 0}, "valence_edge": {"over_the_mean_potential_at_the_oxygen_cores_eV": 122.16, "elements'_shares": {"O": 0.99}}, "conduction_edge": {"over_the_mean_potential_at_the_oxygen_cores_eV": 124.27, "elements'_shares": {"Ti": 0.95}}}, "changes": {"from": "Ruddlesden–Popper Sr₅Ti₄O₁₃, stress-free", "1000 over the mean static permittivity": {"r²SCAN+rVV10": 0.9, "PBEsol": 3.6, "LDA": -3.1, "methods_agree_on_the_sign": "no"}, "the permittivity between fields of ±1 MV/cm along the most polarisable axis": {"r²SCAN+rVV10": 24.0, "PBEsol": 19.0, "LDA": 18.0, "methods_agree_on_the_sign": "yes"}, "the gap, in eV": {"r²SCAN+rVV10": -0.14, "PBEsol": -0.1, "LDA": -0.12, "HSE06": -0.15, "dielectric-dependent hybrid": -0.15, "methods_agree_on_the_sign": "yes"}}, "r²SCAN+rVV10_structure": {"cell_A": [[3.917, 3.917, 0.0], [3.918, -3.918, -0.001], [-1.957, -1.96, -18.02]], "fractional_positions": {"Sr": "0.2118 0.4991 0.4236; 0.1079 0.4967 0.2158; 0.0011 0.4957 0.0022; 0.7118 0.9991 0.4236; 0.2859 0.9997 0.5719; 0.6079 0.9967 0.2158; 0.5011 0.9957 0.0022; 0.7859 0.4997 0.5719", "Ba": "0.3919 0.9987 0.7838; 0.8919 0.4987 0.7838", "Ti": "0.3340 0.4991 0.6680; 0.4471 0.4938 0.8943; 0.1637 0.9975 0.3274; 0.8340 0.9991 0.6680; 0.0551 0.9934 0.1101; 0.9471 0.9938 0.8943; 0.6637 0.4975 0.3274; 0.5551 0.4934 0.1101", "O": "0.0847 0.2503 0.6691; 0.0844 0.7503 0.6691; 0.1986 0.2531 0.8963; 0.1978 0.7531 0.8963; 0.2807 0.5006 0.5613; 0.3915 0.5008 0.7831; 0.4131 0.2515 0.3257; 0.5844 0.2503 0.6691; 0.3053 0.2533 0.1103; 0.6978 0.2531 0.8963; 0.2176 0.0017 0.4352; 0.7807 0.0006 0.5613; 0.1090 0.0030 0.2180; 0.8915 0.0008 0.7831; 0.0012 0.0037 0.0024; 0.4126 0.7515 0.3257; 0.5847 0.7503 0.6691; 0.3050 0.7533 0.1103; 0.6986 0.7531 0.8963; 0.9131 0.7515 0.3257; 0.9126 0.2515 0.3257; 0.8053 0.7533 0.1103; 0.8050 0.2533 0.1103; 0.7176 0.5017 0.4352; 0.6090 0.5030 0.2180; 0.5012 0.5037 0.0024"}}, "notes_on_the_results": {"doubts": ["In r²SCAN+rVV10 and the LDA a vibration that carries a dipole is so soft that the static permittivity along b (the most polarisable axis in PBEsol) is uncertain by more than 20%.", "The cell has a polar distortion in r²SCAN+rVV10 and PBEsol but not in the LDA, so their static permittivities may lie on opposite sides of a polar instability.", "In r²SCAN+rVV10 and PBEsol a field of 1 MV/cm seems to switch the cell to another polarisation or form, which may even lie slightly lower, so the permittivity between the fields includes that jump, and may not be reversible.", "In r²SCAN+rVV10, PBEsol and the LDA the cell is polar, so its permittivity may be a frozen ferroelectric's, and far from that at room temperature."]}, "run_times": ["a search with the learned potential PET-MAD (44 atoms): 254 s on 16 vCPUs (Intel Xeon).", "a search with the learned potential PET-MAD (44 atoms): 431 s on 32 vCPUs (Intel Xeon).", "PBEsol relaxation in VASP, 8 runs (44 atoms): 584 to 1,486 s each on 32 vCPUs (AMD EPYC, Intel Xeon).", "PBEsol forces on displaced atoms in VASP, 23 runs (44 atoms): 1,189 to 2,702 s each on 32 vCPUs (AMD EPYC, Intel Xeon).", "r²SCAN+rVV10 relaxation in VASP (44 atoms): 5,943 s on 32 vCPUs (Intel Xeon).", "PBEsol permittivity and Born charges by perturbation theory in VASP, 2 runs (44 atoms): 8,427 to 12,777 s each on 32 vCPUs (AMD EPYC, Intel Xeon).", "r²SCAN+rVV10 forces on displaced atoms in VASP, 13 runs (44 atoms): 1,062 to 2,678 s each on 32 vCPUs (AMD EPYC, Intel Xeon).", "r²SCAN+rVV10 relaxation under constant forces in VASP, 7 runs (44 atoms): 1,746 to 3,850 s each on 32 vCPUs (AMD EPYC, Intel Xeon).", "r²SCAN+rVV10 levels on a fine mesh in VASP (44 atoms): 654 s on 32 vCPUs (AMD EPYC).", "PBEsol relaxation under constant forces in VASP, 5 runs (44 atoms): 528 to 1,332 s each on 32 vCPUs (AMD EPYC, Intel Xeon).", "PBEsol levels on a fine mesh in VASP, 2 runs (44 atoms): 658 to 836 s each on 32 vCPUs (AMD EPYC, Intel Xeon).", "LDA relaxation in VASP, 2 runs (44 atoms): 1,241 to 1,330 s each on 32 vCPUs (AMD EPYC, Intel Xeon).", "LDA forces on displaced atoms in VASP, 8 runs (44 atoms): 514 to 1,684 s each on 32 vCPUs (AMD EPYC, Intel Xeon).", "LDA permittivity and Born charges by perturbation theory in VASP (44 atoms): 6,353 s on 32 vCPUs (Intel Xeon).", "LDA relaxation under constant forces in VASP, 3 runs (44 atoms): 672 to 1,270 s each on 32 vCPUs (AMD EPYC).", "LDA levels on a fine mesh in VASP (44 atoms): 519 s on 32 vCPUs (AMD EPYC).", "HSE06 single point in VASP (44 atoms): 2,398 s on 32 vCPUs (Intel Xeon).", "dielectric-dependent hybrid single point in VASP (44 atoms): 3,050 s on 32 vCPUs (Intel Xeon)."]}